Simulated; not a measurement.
{"formula": "HgAsP", "space_group": "R3m", "property": "large polarons", "method": {"name": "r²SCAN+rVV10, by Fröhlich's model and Feynman's solution of it, from the band masses, the Born charges and the vibrations at Γ, with the response to a field in r²SCAN", "program": "dft", "known_error": "In our tests on six simple semiconductors and halides, the electrons' coupling lay within 20% of the value that follows from measurements in five (listed by Devreese, arXiv:cond-mat/0004497) and was half of it in CuCl (whose measured phonon we took from memory), and holes, edges of d or f bands and compounds of Pb, Bi or Po weren't tested."}, "notes": ["Spin–orbit coupling is left out. Where an edge is made of the levels of Hg or As, other than s levels, it can change that carrier's mass severalfold, and the other values change with the mass.", "Masses are in electron masses, at the polar phonons' energy from each band edge, and α is the Fröhlich coupling. The model leaves out short-range forces, which can trap a carrier whatever its α.", "Here k is in the reciprocal vectors of the cell that is given.", "The remaining notes are on the crystal's structure and ground state.", "Without spin–orbit coupling, a narrow gap in r²SCAN+rVV10 of a compound of Sb, Te, Hg or Tl can be too wide as well as too narrow."], "caution": "Some of these results are doubtful; see the notes after them.", "structure": {"cell": {"a": 3.414, "c": 22.035}, "sites": [["Hg", "3a", 0, 0, 0], ["As", "3a", 0, 0, 0.4755], ["P", "3a", 0, 0, 0.2016]], "relaxed_in": "r²SCAN+rVV10", "starting_structure": "a calculated one from the Alexandria database"}, "values": {"electron_frohlich_coupling": null, "electron_polaron_binding_meV": null, "electron_polaron_mass_m_e": null, "hole_frohlich_coupling": null, "hole_polaron_binding_meV": null, "hole_polaron_mass_m_e": null, "mean_longitudinal_polar_phonon_meV": null}, "ground_state": {"method": "r²SCAN+rVV10", "program": "dft", "energy_above_hull_meV_per_atom": 62, "magnetic_order": "none"}, "notes_on_the_results": {"notes": ["A polar vibration is so soft that the coupling depends on small errors in the forces. The lowest polar one lies at 23 cm⁻¹, and its kinetic energy is 46% As, 35% Hg and 19% P. Adding (2.5 meV)² to the square of each vibration's energy changes the coupling by more than our limit of 8%.", "ε∞ is 13.36 and ε₀ is 13.7, and 1/ε∞ − 1/ε₀, as a mean over directions, is 0.00198. The longitudinal polar modes that screen most lie at about 3 meV. Of all this, only ε∞ counts as a value.", "Electrons, at a point near k = (0.33, 0, 1.2): the conductivity mass is 0.22, and α uses ⟨√m⟩² = 0.23. Summed over the polar modes, α is 0.06, and with a mean phonon of 4 meV the length √(ħ/2mω) is 67.1 Å. The polaron is bound by 0.23 meV, and its mass is 0.22. None of these numbers for the electrons counts as a value, since they rest on that soft vibration, and since in r²SCAN+rVV10 another valley at the zone-boundary point k = (0, 0.5, 1), or a flat stretch of the band, lies within 0.05 eV of their edge, and the model leaves that out.", "Holes, at Γ: the conductivity mass is 0.33, and α uses ⟨√m⟩² = 1.2. Summed over the polar modes, α is 0.17, and with a mean phonon of 4 meV the length √(ħ/2mω) is 29.3 Å. The polaron is bound by 0.61 meV, and its mass is 0.36. With the band's anisotropy, the coupling is taken to add to the polaron's mass as α = 0.42 would in a round band. By direction and band, the masses run from about 0.087 to 24 or more, so one mass stands for them only roughly. None of these numbers for the holes counts as a value, since they rest on that soft vibration, and since in some directions their band turns back short of the energy at which its mass is fitted, which can make the conductivity mass several times too light.", "With so narrow a calculated gap, ε∞ and a light band's mass can be far off, and the polarons' values with them."]}, "run_times": {"this_property": ["r²SCAN+rVV10 finite-difference Γ-point phonons with their ground state (3 atoms, 432 k-points): 26 s on 16 vCPUs (Intel Xeon).", "r²SCAN DFPT permittivity and Born charges with their ground state (3 atoms, 432 k-points, 2,048-point k-mesh for the density and further k-points of its own for the field's response): 1.9 min on 4 vCPUs (AMD EPYC).", "r²SCAN+rVV10 single point with band energies, 6 runs (3 atoms, 432 k-points): from 8 s (bands at 1 k-point) to 11 s (bands at 197 k-points) on 4 vCPUs (AMD EPYC), summing to 57 s.", "Together these used 18 vCPU-minutes."]}}